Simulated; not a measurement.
{"formula": "CsN3", "space_group": "I4/mcm", "property": "relaxed structure and formation energy", "method": {"name": "r²SCAN", "program": "dft", "known_error": "On compounds other than oxides and halides in our tests, it missed measured formation enthalpies by 0.06 eV per atom and volumes by 1.6% on average. Its competing phases and elements may have used any of our builds. Put on one zero, their energies agreed within 0.13 meV per atom in nine of ten, but about one magnetic run in fifty ended in another state."}, "notes": ["A learned potential took the relaxation's first steps, and DFT finished it. No distortion of lower symmetry was looked for, except any that an order of spins or orbitals brings, so the crystal may be unstable against one.", "A label such as N1 counts that element's sites, in the structure's order.", "The formation energy is relative to bcc Cs and N₂ molecules.", "r²SCAN makes azides too stable beside N₂. In our tests without dispersion, 11 metal azides all came out below their measured formation enthalpies (Gray and Waddington, 1956, Proc. R. Soc. Lond. A 235, 106), by 0.5 to 1.1 eV for each N₃ group. So an azide can seem stable though the real one would release energy by giving off N₂.", "The gap in r²SCAN is typically 20 to 30% too narrow, by our tests."], "structure": {"cell": {"a": 6.573, "c": 8.089}, "sites": [["Cs", "4a", 0, 0, 0.25], ["N", "4d", 0, 0.5, 0], ["N", "8h", 0.1267, 0.6267, 0]], "relaxed_in": "r²SCAN", "before_relaxation": {"source": "a measured one from the Crystallography Open Database", "space_group": "I4/mcm", "cell": {"a": 6.541, "c": 8.091}, "sites": [["Cs", "4a", 0, 0, 0.25], ["N", "4d", 0, 0.5, 0], ["N", "8h", 0.126, 0.626, 0]]}}, "values": {"formation_energy_eV_per_atom": -0.192, "energy_above_hull_meV_per_atom": 0, "cohesive_energy_eV_per_atom": 3.95, "band_gap_eV": 4.65, "gap_is_direct": true, "least_direct_gap_eV": 4.65, "density_g_per_cm3": 3.32, "volume_Å3_per_atom": 21.84, "magnetic_order": "none", "dimensions_of_bonding": 3, "is_polar": false, "nearest_neighbours_Å": {"N–N": 1.18, "Cs–N": 3.29}, "neighbours": {"Cs": "8 N at 3.29 Å [8 more N at 3.86 Å]", "N1": "2 N at 1.18 Å (180° apart)", "N2": "1 N at 1.18 Å and 4 Cs at 3.29 Å"}, "lowest_mixture_of_other_formulas": [{"formula": "CsN4", "space_group": "C2/m", "share_of_atoms": 0.625, "formation_energy_eV_per_atom": -0.163, "structure_is_from": "Alexandria"}, {"formula": "CsN2", "space_group": "Immm", "share_of_atoms": 0.375, "formation_energy_eV_per_atom": -0.231, "structure_is_from": "our own calculations"}], "energy_above_that_mixture_meV_per_atom": -4}, "measured": ["Measured at an unlisted temperature: a = 6.541 Å and c = 8.091 Å (Mueller, Zeitschrift für anorganische und allgemeine Chemie 392, 159, 1972; COD 1538341). The relaxed volume is 1.0% larger. In the measured cell, the relaxed fractional coordinates put every atom within 0.01 Å of its measured place.", "The measured bulk modulus is 18 ± 4 GPa, at room temperature, by x-ray diffraction under pressure, on a powder (Hou et al., Physical Review B, 2011).", "Measured: density 3.5 g/cm³ (approximate).", "Measured: formation enthalpy -2.4 kcal/mol (298 K).", "Measured: formation enthalpy -9.92 kJ/mol."], "notes_on_the_results": {"notes": ["The hull is built from a list of measured and predicted phases of these elements, in the same method. Most of those were relaxed by a learned potential and then loosely by DFT, which in a few left the potential's cell as it was. Where a further search of such a phase's structure and magnetic order ended lower and lowers the hull, that result counts.", "Another structure of this formula, one built by analogy with a form of RbN₃, in space group P4/mmm, lies 15 meV per atom above the crystal.", "The relaxed crystal is itself among the listed phases, one from the Materials Project, and the Materials Project or the COD lists a sample in its space group.", "No moments survive from a start with parallel spins.", "The band gap is direct, at the zone-boundary point k = (0, 0, 1). Here k is in the reciprocal axes of the conventional cell."]}, "run_times": {"relaxation_and_ground_state": ["r²SCAN single point, 2 runs (8 atoms): 4 s (75 k-points, spin-polarised) and 4 s (6×6×6 k-mesh) on 4 vCPUs.", "r²SCAN relaxation (8 atoms, 75 k-points, 5 steps): 4 s on 4 vCPUs (AMD EPYC 9R45).", "r²SCAN single point with band energies, 2 runs (8 atoms, 75 k-points): 5 s (bands at 11 k-points) and 8 s (bands at 59 k-points) on 4 vCPUs (AMD EPYC).", "Together these used 1.7 vCPU-minutes."]}}